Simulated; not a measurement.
{"formula": "ZrTi5Rh6", "space_group": "Cmmm", "property": "orbital make-up of the electronic states", "method": {"name": "r²SCAN, with Löwdin's projections of the states", "program": "our DFT code", "known_error": "In our tests on 61 crystals, our DFT code and VASP agreed within 0.05 eV on a centre and 1 point on a share nine times in ten, but another choice of orbitals often changes a share by 10 to 60% of itself, and typically moves a centre by 0.1 eV, or by 0.3 for an early metal's d and 0.7 for a metal's p."}, "notes": ["Our DFT code projects the states on free atoms' orbitals, made orthogonal by Löwdin's method, and our own script averages over energy, so counts and shares are approximate.", "A shell's centre is the mean energy of the middle 80% of its filled states, over all its element's atoms, and its marks are the means around their 10% and 90% points. Its count includes its share of the bonds, so a formally empty shell has one too.", "Energies are from the Fermi level, and states are counted down to −12 eV, or −17 for Zr 4d and Ti 3d. A shell may have gaps between its marks, so its centre is a mean and needn't be a level. Weight in a distant band can pull a mark far out, and the centre too.", "Densities of states are of both spins, and are converged to about 5%, except beside narrow peaks and in dips. Those at the Fermi level are averaged over about 0.1 eV, so beside a steep edge they take in its tail.", "The rest of the states lies in shells that aren't named, such as most elements' outer s, or in no orbital, as between the atoms. Most metals' empty p shells aren't projected on, so their neighbours' counts and shares take in part of that weight.", "The remaining notes are on the crystal's structure and ground state.", "r²SCAN can give a metal moments that are too large, or that the real one lacks, and can choose the wrong order."], "values": {"filled_shells": {"Zr 4d": {"electrons_per_atom": 3.0, "centre_eV": -2.76, "lower_mark_eV": -4.8, "upper_mark_eV": -0.4}, "Ti 3d": {"electrons_per_atom": 2.8, "centre_eV": -2.53, "lower_mark_eV": -4.7, "upper_mark_eV": -0.3}, "Rh 4d": {"electrons_per_atom": 8.3, "centre_eV": -3.34, "lower_mark_eV": -4.8, "upper_mark_eV": -1.7}}, "states_at_the_fermi_level_per_eV_per_atom": 0.78, "mean_states_per_eV_per_atom_in_ranges_from_the_fermi_level": {"−1.5 to 0 eV": 0.58, "−0.3 to 0 eV": 0.71, "0 to 0.3 eV": 0.77, "0 to 1.5 eV": 1.31}, "shares_at_the_fermi_level_percent": {"Ti 3d": 53, "Rh 4d": 24, "Zr 4d": 10, "the rest": 14}, "states_at_the_fermi_level_per_eV_per_atom_of_its_element": {"Zr 4d": 0.9, "Ti 3d": 0.98, "Rh 4d": 0.37}}, "structure": {"cell": {"a": 4.216, "b": 12.6, "c": 6.913}, "sites": [["Zr", "2a", 0, 0, 0], ["Ti", "2d", 0, 0, 0.5], ["Ti", "4i", 0, 0.3225, 0], ["Ti", "4j", 0, 0.3339, 0.5], ["Rh", "4l", 0, 0.5, 0.2702], ["Rh", "8n", 0, 0.168, 0.2751]], "relaxed_in": "r²SCAN", "starting_structure": "a calculated one from the Alexandria database"}, "ground_state": {"method": "r²SCAN", "program": "our DFT code", "energy_above_hull_meV_per_atom": 31, "magnetic_order": "ferromagnetic"}, "notes_on_the_results": {"notes": ["Within 1.5 eV of the Fermi level the density of states, per eV and atom and averaged over about 0.1 eV, is highest (1.65) at +0.95 eV. Within 1.5 eV of the Fermi level it is lowest (0.44) at −1.30 eV."]}, "run_times": {"this_property": ["Our DFT code, r²SCAN single point with density of states (12 atoms, 405 k-points, 2,890-point k-mesh for the density of states, spin-polarised): 1.8 min on 16 vCPUs (AMD EPYC)."]}}